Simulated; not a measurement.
{"formula": "SiPBr", "space_group": "Pmn2_1", "property": "spin–orbit splittings at the band edges", "method": {"name": "r²SCAN with spin–orbit coupling", "program": "dft", "known_error": "In our tests on 11 semiconductors with no atom heavier than tellurium, r²SCAN's split-off energies were typically 5% under the measured ones (in Carrier and Wei, arXiv:cond-mat/0403409), while its gaps are usually too narrow, and its spin splittings have had only one test against measurement (Sakano et al., arXiv:1205.3005)."}, "notes": ["The bands, and so the gap, were made self-consistent with spin–orbit coupling, with no atom moved.", "Coordinates of k are in the reciprocal axes of the conventional cell.", "The remaining notes are on the crystal's structure and ground state.", "The gap in r²SCAN+rVV10 is typically 20 to 30% too narrow, by our tests."], "caution": "Some of these results are doubtful; see the notes after them.", "values": {"r²SCAN_gap_without_the_coupling_eV": 2.32, "r²SCAN_gap_with_the_coupling_eV": 2.27, "valence_top_at": "near k = (0.01, 0, 0)", "conduction_bottom_at": "Γ", "valence_spin_splitting_meV": 7, "valence_spin_splitting_coefficient_α_eV_Å": 0.28, "conduction_spin_splitting_meV": 0, "conduction_spin_splitting_coefficient_α_eV_Å": "under 0.05"}, "structure": {"cell": {"a": 3.59, "b": 7.677, "c": 5.268}, "sites": [["Si", "2a", 0, 0.109, 0], ["P", "2a", 0, 0.8669, 0.2403], ["Br", "2a", 0, 0.3599, 0.2118]], "relaxed_in": "r²SCAN+rVV10", "starting_structure": "a calculated one from the Alexandria database"}, "ground_state": {"method": "r²SCAN+rVV10", "program": "dft", "energy_above_hull_meV_per_atom": 13, "magnetic_order": "none"}, "notes_on_the_results": {"notes": ["Without the coupling, the valence edge at Γ has three levels within 292 meV. With it, the second pair of levels there lies 211 meV lower than the first, and the third 416 meV lower. The closest fit to one threefold level has a split-off energy of 239 meV. That doesn't count as a value, since without the coupling another level lies only 204 meV beyond them, and may be among those pairs.", "Without the coupling, the conduction edge isn't a threefold level that lies clear of the other bands, so it gets no split-off energy.", "Spins at the valence edge: the band's two branches lie 6.8 meV apart. The edge lies 0.012 Å⁻¹ from Γ, where time reversal makes them meet, and 1.2 meV higher than the band there. Near Γ they part by 2αk, with a linear coefficient α of 0.28 eV Å along [1 0 0] and next to nothing across it. The spins keep mostly to one axis, along [0 1 0]. Their component along it makes up 100% of their squared length, with each direction of k weighted by its splitting squared. Rashba's pattern makes up 56% of the spins' squared length, with the same weights.", "Spins at the conduction edge: the band's two branches lie within 1 meV of each other. Near Γ they have no splitting that is linear in k, or one with a coefficient under 0.05 eV Å. The fit gives about 0.006, which is too small to be resolved here.", "The remaining notes are on the crystal's structure and ground state.", "The crystal's relaxation began in space group P2_1 with 6 atoms in the primitive cell, and ended within 0.03 Å of the higher symmetry of space group Pmn2_1."]}, "run_times": {"this_property": ["r²SCAN single point, 2 runs (6 atoms): 4 s (60 k-points) and 14 s (280 k-points) on 4 vCPUs (Intel Xeon).", "r²SCAN single point with band energies, 2 runs (6 atoms, 60 k-points): 6 s (bands at 19 k-points) and 10 s (bands at 102 k-points) on 4 vCPUs (Intel Xeon).", "r²SCAN+SOC single point with band energies (6 atoms, 60 k-points, with a search for the band edges over many further k-points): 17 s on 16 vCPUs (Intel Xeon).", "Together these used 6.8 vCPU-minutes."]}}